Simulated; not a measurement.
{"formula": "In2GeS4", "space_group": "Pnma", "property": "point defect", "of": {"defect": "Ga on Ge's site"}, "method": {"name": "DD-RSH-CAM supercell at one k-point, with the atoms held where r²SCAN left them after a search in PBEsol, and corrected for its size", "program": "VASP 6.6.1, with our DFT code for the band gap and the permittivities, and pydefect 0.10.1 for the correction", "known_error": "Seventeen donors' levels were 0.19 eV from measured ones on average, but the six deeper than 0.1 eV were 0.4 off and the worst 1.7."}, "notes": ["Charges from +1 to −1 were calculated, in a supercell of 84 atoms whose images lie 11.7 Å apart. There, at one mean-value k-point, away from Γ, VASP relaxed nine defect structures with PBEsol, and then, with r²SCAN, the best at each charge that the defect held. A relaxation stops, often at its first step in the second functional, once it is predicted to gain under 4 meV more in the first or 8 meV in the second, and that gain is counted. One that runs out of steps may have up to 50 meV left. The size correction (after Kumagai and Oba) uses a static permittivity of 13 to 21 by axis.", "VASP then ran DD-RSH-CAM on four of the defect's structures and on the perfect cell, with the atoms held. Those are the states that were stable in r²SCAN or might become so, and the hybrid hasn't tested any other charge. The valence-band top is the perfect cell's highest level, moved by r²SCAN's step from its k-point to the true top, and the gap of 1.4 eV is DD-RSH-CAM's by our DFT code. DD-RSH-CAM's share of exact exchange falls from 100% at short range to 12% at long range, which is the inverse of the crystal's electronic permittivity, and is half way between at 0.4 Å.", "Only the nearest neighbours are listed, so longer bonds may be left out."], "caution": "Some of these results are doubtful; see the notes after them.", "values": {"host_band_gap_eV": 1.43, "stable_charges": [1, 0, -1], "transition_levels": [{"charges": "+1/0", "above_valence_band_eV": 0.87, "below_conduction_band_eV": 0.56}, {"charges": "0/-1", "above_valence_band_eV": 0.98, "below_conduction_band_eV": 0.45}]}, "structure": {"cell": {"a": 12.707, "b": 3.891, "c": 12.839}, "sites": [["In", "4c", 0.0711, 0.25, 0.0955], ["In", "4c", 0.1247, 0.25, 0.6371], ["Ge", "4c", 0.3189, 0.25, 0.8662], ["S", "4c", 0.0889, 0.25, 0.4478], ["S", "4c", 0.265, 0.25, 0.1877], ["S", "4c", 0.3803, 0.25, 0.4741], ["S", "4c", 0.4673, 0.25, 0.7421]], "relaxed_in": "r²SCAN", "starting_structure": "a guess, made by putting other elements into another crystal's structure, and relaxing or resizing it with learned potentials"}, "ground_state": {"method": "r²SCAN", "program": "our DFT code", "energy_above_hull_meV_per_atom": 43, "magnetic_order": "none"}, "notes_on_the_results": {"notes": ["As the Fermi level rises through the gap, the defect's charge goes from +1 to 0, then −1. (+1/0) lies 0.87 eV above the valence-band top and 0.56 eV below the conduction-band bottom. (0/−1) lies 0.98 eV above the valence-band top and 0.45 eV below the conduction-band bottom.", "Counting from the valence-band top, the study from r²SCAN's energies, in HSE06's gap of 1.3 eV, has (+1/0) at 0.67 eV; (0/−1) at 0.87 eV. That puts (+1/0) 0.63 eV and (0/−1) 0.43 eV below HSE06's conduction-band bottom. That study's energy at a charge of 0 isn't plain r²SCAN's, whose self-interaction tends to spread a carrier. The trapped electron's energy is taken from its orbital, as calculated in the same structure without that carrier. Not all of that study's levels are settled.", "At a charge of −1, it has 7 S at 2.72 to 3.27 Å, where Ge had 5 S at 2.47 to 3.19 Å, and lies 0.3 Å off the site. At a charge of 0, with one unpaired electron and 50% of the atoms' spin on one Ga, it has 3 S at 2.43 Å, where Ge had 3 S at 2.47 to 2.50 Å. At a charge of +1, it has 3 S at 2.23 Å, where Ge had 3 S at 2.47 to 2.50 Å, and lies 0.8 Å off the site.", "With self-interaction taken out, the study in r²SCAN traps an electron 0.63 eV from the conduction-band bottom, at a charge of 0. Methods can differ by half an eV or more on such a carrier, even on one structure.", "The charge 0 is stable by only 0.05 eV, which is within this method's error, so it may not be stable at all.", "The remaining notes are on the crystal's structure and ground state.", "At its size, the gap in r²SCAN is typically 20 to 40% too narrow, by our tests, and can be under half the real one."]}, "run_times": {"this_property": ["Our DFT code, r²SCAN DFPT permittivity and Born charges with their ground state (28 atoms, 40 k-points, 176-point k-mesh for the density and further k-points of its own for the field's response): 5.2 min on 16 vCPUs (AMD EPYC).", "Our DFT code, RPA@r²SCAN dielectric matrix at one q-point with its ground state (28 atoms, 2 k-points, 2,648 empty bands, 100 eV screening cutoff): 2.6 min on 16 vCPUs (AMD EPYC).", "Our DFT code, DD-RSH-CAM single point (28 atoms, 24 k-points): 3.6 min on 32 vCPUs (AMD EPYC).", "Our DFT code, r²SCAN single point (28 atoms, 20 k-points): 21 s on 4 vCPUs (AMD EPYC).", "Our DFT code, HSE06 single point (28 atoms, 24 k-points): 3.4 min on 32 vCPUs (AMD EPYC).", "Our DFT code, r²SCAN single point with band energies (28 atoms, 32 k-points, bands at 4 k-points): 24 s on 4 vCPUs (AMD EPYC).", "Our DFT code, r²SCAN DFPT Γ-point phonons, permittivity and Born charges with their ground state (28 atoms, 40 k-points, 176-point k-mesh for the density and further k-points of its own for the field's response): 5.3 min on 16 vCPUs (AMD EPYC).", "pydefect, finite-size charge corrections, 13 runs: 2 to 4 s each on 4 vCPUs (Intel Xeon), summing to 35 s.", "Its runs, timed or not, include those on the perfect crystal, and the semilocal search for the defect's structures."]}}